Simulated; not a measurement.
{"formula": "V2O5", "space_group": "Pmmn", "property": "relaxed structure and ground state", "method": {"name": "PBE+D3", "program": "dft", "in_general": "The crystal is relaxed with density functional theory in a plane-wave PAW code, using PBE+D3, with spin. That is PBE, a GGA functional, with the D3(BJ) correction for dispersion forces. DFT starts from a learned potential's guess (PET-MAD or PET-OMat) where that lies near the starting structure, and from the starting structure too where the guess goes far. A few collinear magnetic orders are tried wherever a moment survives, and the relaxation keeps the starting symmetry unless such an order lowers it. All this is at 0 K, for perfectly ordered crystals, without zero-point energy, spin–orbit coupling or a Hubbard U."}, "values": {"volume_Å3_per_atom": 12.94, "density_g_per_cm3": 3.34, "formation_energy_eV_per_atom": -2.244, "band_gap_eV": 1.85, "least_direct_gap_eV": 2.12, "magnetic_order": "none"}, "structure": {"origin_choice": 2, "cell": {"a": 3.545, "b": 11.592, "c": 4.406}, "sites": [["V", "4e", 0.25, 0.1021, 0.1127], ["O", "2a", 0.25, 0.25, 1.0033], ["O", "4e", 0.25, 0.1053, 0.4721], ["O", "4e", 0.25, 0.5688, 0.996]], "relaxed_in": "PBE+D3", "starting_structure": "a measured one from the Crystallography Open Database", "before_relaxation": {"space_group": "Pmmn", "origin_choice": 2, "cell": {"a": 3.564, "b": 11.512, "c": 4.368}, "sites": [["V", "4e", 0.25, 0.1012, 0.1083], ["O", "2a", 0.25, 0.25, 0.999], ["O", "4e", 0.25, 0.1043, 0.469], ["O", "4e", 0.25, 0.5689, 0.997]]}}, "measured": ["Measured at 292 K: a = 3.564 Å, b = 11.512 Å and c = 4.368 Å (Enjalbert and Galy, Acta Crystallographica C, 1986; COD 2020756). The relaxed volume is 1.0% larger. In the measured cell, the relaxed fractional coordinates put every atom within 0.03 Å of its measured place."], "notes_on_the_results": {"notes": ["Relaxed V₂O₅: space group Pmmn, 14 atoms in the primitive cell, 12.94 Å³ per atom, 3.34 g/cm³", "Neighbours: V has 5 O (1 at 1.58 and 4 at 1.78 to 2.05 Å) [distorted VO₅ square pyramid]. O1 has 2 V at 1.78 Å (149° apart). O2 has 1 V at 1.58 Å. O3 has 3 V (2 at 1.88 and 1 at 2.05 Å). The shortest V–V distance is 3.12 Å.", "The strongest bonds, judged by their lengths, form layers, and the shortest contact between those is V–O at 2.82 Å. The longer bonds between the layers would make it count as three-dimensional if all were about 0.1 Å shorter, so calling it layered says little about how firmly the layers hold.", "Formation energy: −2.244 eV per atom, from bcc V (space group Im-3m) and O₂ molecules.", "Magnetism: no moments survive from a start with parallel spins.", "Band gap (PBE+D3): 1.85 eV, indirect, from a point near k = (0.45, 0, 0.5) to Γ. The least direct gap is 2.12 eV, at the zone-boundary point k = (0, 0, 0.5). Here k is in the reciprocal axes of the conventional cell."]}, "run_times": {"this_calculation": ["PBE+D3 single point (14 atoms, 60 k-points, spin-polarised): 19 s on 4 vCPUs (Intel Xeon).", "PBE+D3 relaxation, 2 runs (14 atoms, 60 k-points): 7 s (2 steps) and 19 s (9 steps) on 4 vCPUs.", "PBE+D3 relaxation (14 atoms, 224 k-points, 2 steps): 6 s on 16 vCPUs (Intel Xeon).", "PBE+D3 single point with band energies, 3 runs (14 atoms, 60 k-points): from 9 s (bands at 6 k-points) to 26 s (bands at 85 k-points) on 4 vCPUs (Intel Xeon), summing to 45 s.", "s-dftd3, D3 dispersion energies at several volumes (14 atoms): 1 s on 4 vCPUs (AMD EPYC).", "Together these used 7.7 vCPU-minutes."]}}